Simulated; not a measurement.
{"formula": "CaTe", "space_group": "Fm-3m", "property": "a first look at the mean thermal expansion and, from orthorhombic up, each axis's", "method": {"name": "quasi-harmonic phonons in a learned potential, starting from the crystal as relaxed in r²SCAN+rVV10", "program": "the learned potential PET-MAD", "settings": {"potential": "PET-MAD"}, "run_in": "PET-MAD", "by_quantity": ["bulk modulus: PET-MAD, Reuss's bound at 300 K, on a structure that the potential relaxed and DFT didn't", "Grüneisen parameter, linear thermal expansion: PET-MAD, quasi-harmonic to first order, on a structure that the potential relaxed and DFT didn't, at 300 K", "heat capacity: PET-MAD, quasi-harmonic to first order, at constant pressure, on a structure that the potential relaxed and DFT didn't, at 300 K", "mean linear thermal expansion: PET-MAD, quasi-harmonic to first order, on a structure that the potential relaxed and DFT didn't"], "in_general": "The potential, not DFT, relaxes the crystal, whose phonons are calculated with it pulled and pushed. Grüneisen's relation gives the expansion, at the volume of 0 K. A potential's phonons can change erratically with strain. Which axis expands most is often wrong. The potential gives the forces and stresses. Our own scripts relax the crystal and take its compliance and force constants by finite differences, phonopy interpolates those, and the scripts sum over the modes.", "caveats": ["This first-order formula was chosen here over the full quasi-harmonic one because it matched measured expansions better, and this crystal may have been among those compared."]}, "structure": {"cell": {"a": 6.348}, "sites": [["Ca", "4a", 0, 0, 0], ["Te", "4b", 0.5, 0.5, 0.5]], "relaxed_in": "r²SCAN+rVV10", "starting_structure": "a measured one from the Crystallography Open Database"}, "values": {"mean_linear_thermal_expansion_at_300_K_by_a_learned_potential_in_10⁻⁶/K": 13.9, "mean_linear_thermal_expansion_from_300_to_1000_K_by_a_learned_potential_in_10⁻⁶/K": 14.3, "mean_Grüneisen_parameter_at_300_K_by_a_learned_potential": 1.36, "thermal_pressure_coefficient_at_300_K_by_a_learned_potential_in_MPa/K": 1.67, "Reuss_bulk_modulus_at_300_K_by_a_learned_potential_in_GPa": "39.1 (and 40.4 at 0 K without vibrations)", "heat_capacity_at_constant_pressure_at_300_K_by_a_learned_potential_in_J/(K·mol_of_atoms)": 24.6, "thermal_expansion_along_a_at_300_K_by_a_learned_potential_in_10⁻⁶/K": 13.9, "thermal_expansion_along_b_at_300_K_by_a_learned_potential_in_10⁻⁶/K": 13.9, "thermal_expansion_along_c_at_300_K_by_a_learned_potential_in_10⁻⁶/K": 13.9}, "notes_on_the_results": {"notes": ["Thermal expansion, quasi-harmonic to first order, in the learned potential PET-MAD, which learned r²SCAN. The potential itself relaxed the crystal, to 32.55 Å³ per atom, and every value here is for that structure, which DFT didn't relax. The phonons are on a dense mesh, with the crystal pulled and pushed a little. It leaves out electrons, spins, defects, melting and other changes of phase, and any anharmonicity beyond the modes' shift with strain.", "At 300 K the mean linear coefficient is 13.9 × 10⁻⁶/K. The mean coefficient is 10.4 at 100 K, 13.3 at 200 K, 14.1 at 400 K, 14.3 at 500 K, 14.4 at 700 K and 14.4 at 1000 K, and averages 14.3 from 300 to 1000 K. The modes and the stiffness are kept as at 0 K, so a real crystal's coefficient usually rises further when hot.", "At 300 K the coefficient is the mean Grüneisen parameter, 1.36, times the heat capacity, 1.23 J/(K cm³), over three times the bulk modulus, 40.0 GPa by Reuss's bound, all at the volume that zero-point motion gives at 0 K. The first two multiply to the thermal pressure coefficient, by which the pressure rises at fixed volume: 1.67 MPa/K.", "The lower half of the modes, at 79 cm⁻¹ on average and with 86% of their kinetic energy on Te, have a Grüneisen parameter of 0.82, and add 4.3 × 10⁻⁶/K to the mean coefficient. For the upper half (165 cm⁻¹, 86% on Ca) those are 1.92 and 9.6.", "Zero-point motion changes the static crystal's volume by +0.43%, and warming to 300 K by a further +0.93%. That takes the bulk modulus from the static crystal's 40.4 GPa to 39.1. The heat capacity at 300 K is 24.1 J/(K·mol of atoms) at constant volume, and 24.6 at constant pressure."]}, "run_times": {"this_calculation": ["The learned potential PET-MAD, relaxation (2 atoms): 12 s on 4 vCPUs (AMD EPYC).", "The learned potential PET-MAD, relaxation, and quasi-harmonic phonons in supercells (2-atom unit cell): 32 s on 4 vCPUs (AMD EPYC).", "Together these used 2.9 vCPU-minutes."]}}